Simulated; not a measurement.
{"formula": "ZnMn(SeO4)2", "space_group": "I-4m2", "property": "electric field gradients and quadrupole couplings", "method": {"name": "r²SCAN+U (U = 1.7 eV on Mn)", "program": "dft", "known_error": "In our tests on 74 crystals, none a known magnet or with a U, 83 quadrupole couplings lay typically 10% from the measured ones, but small ones can be far off, and in four salts with nearly degenerate d orbitals Fe's Mössbauer splittings were mostly 1.6 to 3 times too large."}, "notes": ["The gradients are for atoms at rest. Vzz is the tensor's principal value of largest size. A coupling is the size of eQVzz/h, for the isotope's tabulated quadrupole moment Q (Stone, IAEA, INDC(NDS)-0833, 2021). A site's number counts its element's sites in the structure's order.", "The gradients are those of the magnetic state, whose order, uneven filling of the orbitals or slight distortion can give a site a gradient or an asymmetry that the structure's symmetry forbids. Where it makes a site's atoms differ, the largest is given. An NQR line leaves out the hyperfine field of that order, which would split it.", "The remaining notes are on the crystal's structure and ground state.", "In our tests on oxides of divalent Mn or Ni, the gap in r²SCAN with a U was mostly too narrow, by up to 1.8 eV.", "r²SCAN+U can choose the wrong magnetic order, or give one to a crystal that really has none."], "values": {"sites": {"Zn": {"Vzz_1e21_V_per_m2": -0.56, "asymmetry": 0.0, "isotope": "67Zn", "quadrupole_coupling_size_MHz": 1.64, "highest_NQR_line_MHz": 0.492}, "Mn": {"Vzz_1e21_V_per_m2": 0.02, "asymmetry": 0.33, "Vzz_axis": "along c", "isotope": "55Mn", "quadrupole_coupling_size_MHz": 0.157, "highest_NQR_line_MHz": 0.046}, "Se1": {"Vzz_1e21_V_per_m2": -0.068, "asymmetry": 0.61}, "Se2": {"Vzz_1e21_V_per_m2": 0.73, "asymmetry": 0.0}, "O1": {"Vzz_1e21_V_per_m2": 17.8, "asymmetry": 0.14, "isotope": "17O", "quadrupole_coupling_size_MHz": 11.0, "highest_NQR_line_MHz": 3.3}, "O2": {"Vzz_1e21_V_per_m2": 18.2, "asymmetry": 0.14, "isotope": "17O", "quadrupole_coupling_size_MHz": 11.3, "highest_NQR_line_MHz": 3.37}}}, "structure": {"cell": {"a": 6.844, "c": 6.066}, "sites": [["Zn", "2a", 0, 0, 0], ["Mn", "2c", 0, 0.5, 0.25], ["Se", "2b", 0, 0, 0.5], ["Se", "2d", 0, 0.5, 0.75], ["O", "8i", 0.1837, 0, 0.6757], ["O", "8i", 0.314, 0, 0.077]], "relaxed_in": "r²SCAN+U (U = 1.7 eV on Mn)", "starting_structure": "a calculated one from the Alexandria database"}, "ground_state": {"method": "r²SCAN+U", "program": "dft", "energy_above_hull_meV_per_atom": 118, "magnetic_order": "antiferromagnetic"}, "notes_on_the_results": {"notes": ["By Löwdin's projections, Mn's d orbitals hold 5.18 electrons, and dxy + dx²−y² − (dxz + dyz)/2 − dz² is −0.02, with z along the axis of Vzz. These counts move charge from anions to cations, so they compare only between sites with like neighbours, and to about 0.03 electron. A positive imbalance makes Vzz more positive, but uneven p orbitals, which aren't counted, often outweigh it."]}, "run_times": {"this_property": ["r²SCAN+U single point with electric field gradients (24 atoms, 128 k-points, spin-polarised): 38 s on 16 vCPUs (AMD EPYC).", "r²SCAN+U single point (24 atoms, 128 k-points, spin-polarised): 46 s on 16 vCPUs (AMD EPYC).", "Together these used 22 vCPU-minutes."]}}